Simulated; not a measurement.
{"formula": "Ca2Zn7Ga", "space_group": "P-4m2", "property": "plasma frequency and Fermi velocity", "method": {"name": "r²SCAN", "program": "The DFT code and BoltzTraP2 26.3.1", "known_error": "In our tests on 28 metals, its plasma frequencies missed the measured ones by 13% in the median and were mostly too high, most of all in the magnets Fe and FeSn, at 1.7 and 2.6 times the measured."}, "notes": ["BoltzTraP2 interpolated the bands from 702 irreducible k-points. The sums over the Fermi surface are at 300 K, without spin–orbit coupling. The plasma frequency is Drude's, unscreened. All electrons are taken to have one mean free path λ, which isn't calculated. Correlations that make electrons heavier are left out."], "structure": {"cell": {"a": 4.176, "c": 10.65}, "sites": [["Ca", "2g", 0, 0.5, 0.2497], ["Zn", "1a", 0, 0, 0], ["Zn", "1b", 0.5, 0.5, 0], ["Zn", "1c", 0.5, 0.5, 0.5], ["Zn", "2g", 0, 0.5, 0.6364], ["Zn", "2g", 0, 0.5, 0.8672], ["Ga", "1d", 0, 0, 0.5]], "relaxed_in": "r²SCAN", "starting_structure": "a calculated one from the Alexandria database"}, "values": {"plasma_frequency_eV": 6.33, "rms_fermi_velocity_1e5_m_per_s": 8.32, "resistivity_times_mean_free_path_1e-16_ohm_m2": 10.6, "lowest_plasma_frequency_eV": 5.44, "highest_plasma_frequency_eV": 6.72, "resistivity_times_mean_free_path_along_best_axis_1e-16_ohm_m2": 9.15, "resistivity_times_mean_free_path_along_worst_axis_1e-16_ohm_m2": 15.7}, "ground_state": {"method": "r²SCAN", "program": "dft", "energy_above_hull_meV_per_atom": 33, "magnetic_order": "none"}, "notes_on_the_results": {"notes": ["The plasma frequency is 6.72 eV in the ab plane and 5.44 along c, with a root mean square of 6.33. On their own k-mesh, these sums have 0.41 states per eV and atom at the Fermi level.", "The resistivity times λ is 9.15 × 10⁻¹⁶ Ω m² in the ab plane and 15.7 along c, with a harmonic mean of 10.6."]}, "run_times": {"this_property": ["r²SCAN single point with band energies (10 atoms, 256 k-points, bands at 50 k-points): 19 s on 4 vCPUs (AMD EPYC).", "r²SCAN single point with band energies, 6 runs (10 atoms, 256 k-points): from 14 s (bands at 126 k-points) to 28 s (bands at 320 k-points) on 16 vCPUs (AMD EPYC), summing to 2.3 min.", "BoltzTraP2, band interpolation and Boltzmann transport, 4 runs (10 atoms): from 8 s (7 bands, 50 irreducible k-points) to 21 s (8 bands, 702 irreducible k-points) on 4 vCPUs (AMD EPYC), summing to 61 s.", "Together these used 42 vCPU-minutes."]}}